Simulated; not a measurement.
{"formula": "Sr3Ag3Ga8", "space_group": "Immm", "property": "relaxed structure and formation energy", "method": {"name": "r²SCAN", "program": "dft", "known_error": "On alloys and other crystals with few anions or none in our tests, it missed measured formation enthalpies by 0.05 eV per atom and volumes by 1.5% on average. Its competing phases and elements may have used any of our builds. Put on one zero, their energies agreed within 0.13 meV per atom in nine of ten, but about one magnetic run in fifty ended in another state."}, "notes": ["A learned potential took the relaxation's first steps, and DFT finished it. No distortion of lower symmetry was looked for, except any that an order of spins or orbitals brings, so the crystal may be unstable against one.", "The hull is built from a list of measured and predicted phases of these elements, in the same method. Most of those were relaxed by a learned potential and then loosely by DFT, which in a few left the potential's cell as it was.", "In our tests the cohesive energies of 22 transition metals missed by 0.4 eV per atom on average, and a compound carries its elements' errors in proportion.", "The states at the Fermi level are averaged over about 0.1 eV.", "A label such as Sr1 counts that element's sites, in the structure's order.", "The formation energy is relative to fcc Sr (ferromagnetic in r²SCAN, unlike the real metal; the moments lower that metal by about 8 meV per Sr atom), fcc Ag and α-Ga.", "Our list of phases has no other structure of this formula, so none was compared."], "values": {"formation_energy_eV_per_atom": -0.405, "energy_above_hull_meV_per_atom": 29, "cohesive_energy_eV_per_atom": 3.03, "band_gap_eV": 0.0, "states_at_fermi_level_per_eV_per_atom": 0.32, "unenhanced_sommerfeld_coefficient_mJ_per_K2_per_mol_of_atoms": 0.76, "density_g_per_cm3": 6.5, "volume_Å3_per_atom": 20.89, "magnetic_order": "none", "dimensions_of_bonding": 3, "is_polar": false, "nearest_neighbours_Å": {"Ga–Ga": 2.65, "Ag–Ga": 2.7, "Sr–Ga": 3.19}, "neighbours": {"Sr1": "12 Ga (4 at 3.33 and 8 at 3.38 Å) and 4 Ag at 3.67 Å", "Sr2": "10 Ga (4 at 3.19, 4 at 3.23 and 2 at 3.52 Å) and 4 Ag (2 at 3.29 and 2 at 3.39 Å)", "Ag1": "4 Ga at 2.92 Å, 4 Ag at 3.03 Å and 4 Sr at 3.39 Å [cuboctahedron]", "Ag2": "6 Ga (2 at 2.70 and 4 at 2.90 Å), 2 Ag at 3.03 Å and 4 Sr (2 at 3.29 and 2 at 3.67 Å)", "Ga1": "3 Ga (2 at 2.65 and 1 at 2.73 Å), 3 Ag (2 at 2.90 and 1 at 2.92 Å) and 4 Sr (2 at 3.23, 1 at 3.33 and 1 at 3.52 Å)", "Ga2": "4 Ga (2 at 2.65, 1 at 2.67 and 1 at 2.73 Å), 1 Ag at 2.70 Å and 4 Sr (2 at 3.19 and 2 at 3.38 Å)"}, "lowest_mixture_of_other_formulas": [{"formula": "SrAgGa3", "space_group": "I-4m2", "share_of_atoms": 0.714, "formation_energy_eV_per_atom": -0.428, "structure_is_by_analogy": true}, {"formula": "SrGa2", "space_group": "P6/mmm", "share_of_atoms": 0.214, "formation_energy_eV_per_atom": -0.602, "structure_is_from": "the Materials Project"}, {"formula": "Ag", "share_of_atoms": 0.071}], "energy_above_that_mixture_meV_per_atom": 29}, "structure": {"cell": {"a": 4.42, "b": 10.003, "c": 13.23}, "sites": [["Sr", "2a", 0, 0, 0], ["Sr", "4i", 0, 0, 0.3061], ["Ag", "2d", 0.5, 0, 0.5], ["Ag", "4h", 0, 0.2066, 0.5], ["Ga", "8l", 0, 0.2753, 0.141], ["Ga", "8l", 0, 0.3666, 0.3355]], "relaxed_in": "r²SCAN", "before_relaxation": {"source": "a calculated one from the Alexandria database", "space_group": "Immm", "cell": {"a": 4.501, "b": 10.023, "c": 13.374}, "sites": [["Sr", "2a", 0, 0, 0], ["Sr", "4i", 0, 0, 0.3042], ["Ag", "2d", 0.5, 0, 0.5], ["Ag", "4h", 0, 0.2056, 0.5], ["Ga", "8l", 0, 0.2761, 0.1396], ["Ga", "8l", 0, 0.3652, 0.3358]]}}, "notes_on_the_results": {"notes": ["The relaxed crystal is itself among the listed phases, one from Alexandria.", "No moments survive from a start with parallel spins."]}, "run_times": {"relaxation_and_ground_state": ["The learned potential PET-MAD, first guess at the structure, which DFT may not use (14 atoms): 11 s on 4 vCPUs (Intel Xeon).", "r²SCAN single point, 4 runs (14 atoms): from 10 s (135 k-points, light settings) to 52 s (324 k-points) on 4 vCPUs, summing to 89 s.", "r²SCAN relaxation (14 atoms, 135 k-points, 6 steps): 39 s on 4 vCPUs (Intel Xeon 6975P-C).", "r²SCAN single point with band energies (14 atoms, 160 k-points, bands at 148 k-points): 46 s on 4 vCPUs (AMD EPYC 9R45).", "Together these used 12 vCPU-minutes."]}}